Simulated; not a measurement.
{"formula": "LaNi4Ag", "space_group": "F-43m", "property": "relaxed structure and formation energy", "method": {"name": "r²SCAN", "program": "dft", "known_error": "On magnetic metals in our tests, it missed measured formation enthalpies by 0.08 eV per atom and volumes by 2% on average. Its competing phases and elements may have used any of our builds. Put on one zero, their energies agreed within 0.13 meV per atom in nine of ten, but about one magnetic run in fifty ended in another state."}, "notes": ["A learned potential took the relaxation's first steps, and DFT finished it. No distortion of lower symmetry was looked for, except any that an order of spins or orbitals brings, so the crystal may be unstable against one.", "The hull is built from a list of measured and predicted phases of these elements, in the same method. Most of those were relaxed by a learned potential and then loosely by DFT, which in a few left the potential's cell as it was.", "In our tests the cohesive energies of 22 transition metals missed by 0.4 eV per atom on average, and a compound carries its elements' errors in proportion.", "The states at the Fermi level are averaged over about 0.1 eV.", "The formation energy is relative to double hcp La, ferromagnetic fcc Ni and fcc Ag."], "caution": "Some of these results are doubtful; see the notes after them.", "structure": {"cell": {"a": 7.081}, "sites": [["La", "4a", 0, 0, 0], ["Ni", "16e", 0.6238, 0.6238, 0.6238], ["Ag", "4c", 0.25, 0.25, 0.25]], "relaxed_in": "r²SCAN", "before_relaxation": {"source": "a calculated one from the Alexandria database", "space_group": "F-43m", "cell": {"a": 7.142}, "sites": [["La", "4a", 0, 0, 0], ["Ni", "16e", 0.6241, 0.6241, 0.6241], ["Ag", "4c", 0.25, 0.25, 0.25]]}}, "values": {"formation_energy_eV_per_atom": -0.138, "energy_above_hull_meV_per_atom": 89, "cohesive_energy_eV_per_atom": 4.37, "band_gap_eV": 0.0, "states_at_fermi_level_per_eV_per_atom": 0.64, "unenhanced_sommerfeld_coefficient_mJ_per_K2_per_mol_of_atoms": 1.51, "density_g_per_cm3": 9.01, "volume_Å3_per_atom": 14.79, "magnetic_order": "ferromagnetic", "kind_of_order_is_decided_in_this_method": true, "net_moment_μB_per_formula_unit": 1.48, "dimensions_of_bonding": 3, "is_polar": false, "nearest_neighbours_Å": {"Ni–Ni": 2.48, "Ni–Ag": 2.93, "La–Ni": 2.94}, "neighbours": {"La": "12 Ni at 2.94 Å and 4 Ag at 3.07 Å", "Ni": "6 Ni (3 at 2.48 and 3 at 2.53 Å), 3 Ag at 2.93 Å and 3 La at 2.94 Å [icosahedron]", "Ag": "12 Ni at 2.93 Å and 4 La at 3.07 Å"}, "lowest_mixture_of_other_formulas": [{"formula": "LaNi5", "space_group": "P6/mmm", "share_of_atoms": 0.8, "formation_energy_eV_per_atom": -0.235, "structure_is_from": "the Materials Project"}, {"formula": "La14Ag51", "space_group": "P-6", "share_of_atoms": 0.155, "formation_energy_eV_per_atom": -0.253, "structure_is_from": "the Materials Project"}, {"formula": "Ag", "share_of_atoms": 0.045}], "energy_above_that_mixture_meV_per_atom": 89}, "notes_on_the_results": {"notes": ["Another structure of this formula, one built by analogy with a form of LaNi₄Cu, in space group P-6m2, lies 28 meV per atom above the crystal.", "DFT often gives a metal weak moments that the real one lacks, so this one's may not be real."]}, "run_times": {"relaxation_and_ground_state": ["The learned potential PET-OMat, first guess at the structure, which DFT may not use (6 atoms): 9 s on 4 vCPUs (AMD EPYC).", "r²SCAN single point, 8 runs: from 5 s (6 atoms, 8×8×8 k-mesh, light settings) to 60 s (12 atoms, 256 k-points, spin-polarised, light settings) on 4 vCPUs, summing to 3.0 min.", "r²SCAN single point (12 atoms, 256 k-points, spin-polarised, light settings): 13 s on 16 vCPUs (AMD EPYC).", "r²SCAN relaxation (6 atoms, 432 k-points, spin-polarised, 4 steps): 13 s on 4 vCPUs (AMD EPYC).", "r²SCAN single point, 2 runs (12 atoms, 256 k-points, spin-polarised, light settings): 2.1 to 4.3 min each on 4 vCPUs (Intel Xeon).", "r²SCAN single point with band energies (6 atoms, 1,024 k-points, bands at 96 k-points, spin-polarised): 34 s on 4 vCPUs (Intel Xeon).", "Together these used 45 vCPU-minutes."]}}